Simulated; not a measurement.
{"series": "Loss of OSiMe3 from B(OSiMe3)Z2 as a radical, in the gas", "what_changes": "the ligand Z, which stays", "about": "These values are gathered from the members' own records, and the series may have further members that aren't given here. A pair of members is compared in the methods that have both. The methods disagree on it if two put it in opposite orders, each by more than any stated margin, and it's otherwise too close to tell if one is within that margin. Signs are counted likewise. A percentage is null where the mean size is within the margin. Agreement between methods doesn't show that they're right.", "quantities": [{"quantity": "the reaction's enthalpy at 298 K, in kJ/mol", "methods_and_checks": ["Single points, in Gaussian bases, on PBE0-D3(BJ) structures, with shared vibrational and spin–orbit terms. CCSD(T) is in a triple-zeta basis, with MP2's correction to quadruple zeta. A member may never have been made. The check that follows covers only the members that are marked as within it. On 36 measured main-group bond enthalpies (nearly all to H, halogens or alkyls, and none of them to Ga or In), ωB97M-V is off by a mean of 10 kJ/mol (3.1%), and passes the marks that were set beforehand."], "members": [{"member": "BH2(OSiMe3) (Z = H)", "ωB97M-V": 641.0, "PBE0-D3(BJ)": 620.1, "r²SCAN-D4": 606.9, "ωB97M(2)": 640.7, "CCSD(T)": 638.2}, {"member": "BMe2(OSiMe3) (Z = Me)", "ωB97M-V": 627.5, "PBE0-D3(BJ)": 601.8, "r²SCAN-D4": 588.1, "ωB97M(2)": 628.9, "CCSD(T)": 629.6}, {"member": "BCl2(OSiMe3) (Z = Cl)", "ωB97M-V": 636.6, "PBE0-D3(BJ)": 610.2, "r²SCAN-D4": 594.6, "ωB97M(2)": 635.4, "CCSD(T)": 632.8}, {"member": "B(OSiMe3)3 (Z = OSiMe3, trimethylsiloxo)", "ωB97M-V": 633.5, "PBE0-D3(BJ)": 606.5, "r²SCAN-D4": 592.7, "ωB97M(2)": 630.0, "CCSD(T)": 633.1}], "agreement": {"margin": 4.0, "all methods": {"on_each_member's_sign": {"agree": 4, "disagree": 0}, "on_each_pair's_order": {"agree": 3, "disagree": 0, "too_close_to_tell": 3}}, "PBE0-D3(BJ) against ωB97M-V": {"on_each_member's_sign": {"agree": 4, "disagree": 0}, "on_each_pair's_order": {"agree": 5, "disagree": 0, "too_close_to_tell": 1}, "mean_difference": -25.0, "mean_absolute_difference_as_percent_of_the_mean_size": 3.9, "mean_absolute_difference_in_changes_between_members_as_percent_of_their_mean_size": 43.6}, "r²SCAN-D4 against ωB97M-V": {"on_each_member's_sign": {"agree": 4, "disagree": 0}, "on_each_pair's_order": {"agree": 5, "disagree": 0, "too_close_to_tell": 1}, "mean_difference": -39.1, "mean_absolute_difference_as_percent_of_the_mean_size": 6.2, "mean_absolute_difference_in_changes_between_members_as_percent_of_their_mean_size": 57.6}, "ωB97M(2) against ωB97M-V": {"on_each_member's_sign": {"agree": 4, "disagree": 0}, "on_each_pair's_order": {"agree": 4, "disagree": 0, "too_close_to_tell": 2}, "mean_difference": -0.9, "mean_absolute_difference_as_percent_of_the_mean_size": 0.3, "mean_absolute_difference_in_changes_between_members_as_percent_of_their_mean_size": 35.8}, "CCSD(T) against ωB97M-V": {"on_each_member's_sign": {"agree": 4, "disagree": 0}, "on_each_pair's_order": {"agree": 3, "disagree": 0, "too_close_to_tell": 3}, "mean_difference": -1.22, "mean_absolute_difference_as_percent_of_the_mean_size": 0.4, "mean_absolute_difference_in_changes_between_members_as_percent_of_their_mean_size": 46.1}}}, {"quantity": "the length of the bond that breaks, in Å", "methods_and_checks": ["Relaxed in PBE0-D3(BJ), in the DFT code. On 33 measured gas-phase bond lengths, PBE0-D3(BJ) is off by a mean of 0.009 Å (0.5%), and passes the marks that were set beforehand."], "members": [{"member": "BH2(OSiMe3) (Z = H)", "PBE0-D3(BJ)": 1.339}, {"member": "BMe2(OSiMe3) (Z = Me)", "PBE0-D3(BJ)": 1.359}, {"member": "BCl2(OSiMe3) (Z = Cl)", "PBE0-D3(BJ)": 1.321}, {"member": "B(OSiMe3)3 (Z = OSiMe3, trimethylsiloxo)", "PBE0-D3(BJ)": 1.364}]}]}